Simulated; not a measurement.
{"formula": "HfWZn4", "space_group": "F-43m", "property": "relaxed structure and formation energy", "method": {"name": "r²SCAN", "program": "dft", "known_error": "On alloys and other crystals with few anions or none in our tests, it missed measured formation enthalpies by 0.05 eV per atom and volumes by 1.5% on average. Its competing phases and elements may have used any of our builds. Put on one zero, their energies agreed within 0.13 meV per atom in nine of ten, but about one magnetic run in fifty ended in another state."}, "notes": ["A learned potential took the relaxation's first steps, and DFT finished it. No distortion of lower symmetry was looked for, except any that an order of spins or orbitals brings, so the crystal may be unstable against one.", "The values with spin–orbit coupling rest on a further run, with no atom moved. All the others leave it out.", "The hull is built from a list of measured and predicted phases of these elements, in the same method. Most of those were relaxed by a learned potential and then loosely by DFT, which in a few left the potential's cell as it was.", "In our tests the cohesive energies of 22 transition metals missed by 0.4 eV per atom on average, and a compound carries its elements' errors in proportion.", "The states at the Fermi level are averaged over about 0.1 eV.", "The formation energy is relative to hcp Hf, bcc W and hcp Zn.", "Our list of phases has no other structure of this formula, so none was compared."], "values": {"formation_energy_eV_per_atom": -0.119, "energy_above_hull_meV_per_atom": 60, "cohesive_energy_eV_per_atom": 3.49, "band_gap_eV": 0.0, "states_at_fermi_level_per_eV_per_atom": 0.43, "unenhanced_sommerfeld_coefficient_mJ_per_K2_per_mol_of_atoms": 1.0, "density_g_per_cm3": 11.77, "volume_Å3_per_atom": 14.66, "magnetic_order": "none", "formation_energy_with_spin_orbit_eV_per_atom": -0.116, "band_gap_with_spin_orbit_eV": 0.0, "states_at_fermi_level_with_spin_orbit_per_eV_per_atom": 0.43, "dimensions_of_bonding": 3, "is_polar": false, "nearest_neighbours_Å": {"Zn–Zn": 2.48, "Hf–Zn": 2.93, "W–Zn": 2.93}, "neighbours": {"Hf": "12 Zn at 2.93 Å and 4 W at 3.06 Å", "W": "12 Zn at 2.93 Å and 4 Hf at 3.06 Å", "Zn": "6 Zn (3 at 2.48 and 3 at 2.51 Å), 3 W at 2.93 Å and 3 Hf at 2.93 Å [icosahedron]"}, "lowest_mixture_of_other_formulas": [{"formula": "Hf6Zn23", "space_group": "Fm-3m", "share_of_atoms": 0.772, "formation_energy_eV_per_atom": -0.219, "structure_is_from": "Alexandria"}, {"formula": "W", "share_of_atoms": 0.167}, {"formula": "Hf5Zn39", "space_group": "C2/m", "share_of_atoms": 0.062, "formation_energy_eV_per_atom": -0.155, "structure_is_by_analogy": true}], "energy_above_that_mixture_meV_per_atom": 60}, "structure": {"cell": {"a": 7.06}, "sites": [["Hf", "4a", 0, 0, 0], ["W", "4c", 0.25, 0.25, 0.25], ["Zn", "16e", 0.6244, 0.6244, 0.6244]], "relaxed_in": "r²SCAN", "before_relaxation": {"source": "a calculated one from the Alexandria database", "space_group": "F-43m", "cell": {"a": 7.129}, "sites": [["Hf", "4a", 0, 0, 0], ["W", "4c", 0.25, 0.25, 0.25], ["Zn", "16e", 0.6244, 0.6244, 0.6244]]}}, "notes_on_the_results": {"notes": ["No lower state came from starting with parallel or opposed spins."]}, "run_times": {"relaxation_and_ground_state": ["The learned potential PET-MAD, first guess at the structure, which DFT may not use (6 atoms): 17 s on 4 vCPUs (Intel Xeon).", "r²SCAN single point, 10 runs: from 5 s (6 atoms, 7×7×7 k-mesh, light settings) to 32 s (12 atoms, 256 k-points, spin-polarised, light settings) on 4 vCPUs (AMD EPYC), summing to 2.1 min.", "r²SCAN relaxation (6 atoms, 432 k-points, 4 steps): 9 s on 4 vCPUs (AMD EPYC).", "r²SCAN single point with band energies (6 atoms, 8×8×8 k-mesh, bands at 96 k-points): 12 s on 4 vCPUs (AMD EPYC).", "r²SCAN single point with density of states (6 atoms, 6×6×6 k-mesh, 12×12×12 k-mesh for the density of states): 10 s on 4 vCPUs (AMD EPYC).", "r²SCAN+SOC single point with density of states (6 atoms, 6×6×6 k-mesh, 12×12×12 k-mesh for the density of states): 10 s on 16 vCPUs (AMD EPYC).", "Together these used 14 vCPU-minutes."]}}